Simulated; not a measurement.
{"formula": "K3LuSb2O6", "space_group": "P-3m1", "property": "refractive index and optical absorption", "method": {"name": "r²SCAN by independent particles, moved to HSE06's gap, without excitons, local fields, phonons or spin–orbit coupling", "program": "dft", "known_error": "In our tests on 54 crystals with direct gaps over 1.2 eV, it missed the refractive index measured below the gap by 3% on average, while Abbe numbers were about a quarter too high, and absorption near the edge was often only half the measured."}, "notes": ["If p, d or f levels of Sb form a band edge, spin–orbit coupling mixes them, which can shrink the spread between polarisations.", "r²SCAN puts lutetium's filled 4f level too high, so it may form the valence top here or mix into it, where a real crystal's doesn't.", "The onsets share the error of HSE06's gap. In our tests on 31 oxides and halides of Zn, Cd, Ga, In, Ge, Sn or Sb, HSE06's gap was nearly always narrower than the measured one, by 0.55 eV on average.", "The remaining notes are on the crystal's structure and ground state.", "The gap in r²SCAN is typically 20 to 30% too narrow, by our tests."], "caution": "Some of these results are doubtful; see the notes after them.", "structure": {"cell": {"a": 5.992, "c": 7.067}, "sites": [["K", "1a", 0, 0, 0], ["K", "2d", "1/3", "2/3", 0.3536], ["Lu", "1b", 0, 0, 0.5], ["Sb", "2d", "1/3", "2/3", 0.8203], ["O", "6i", 0.171, 0.829, 0.6869]], "relaxed_in": "r²SCAN", "starting_structure": "a guess, made by putting other elements into another crystal's structure, and relaxing or resizing it with learned potentials"}, "values": {"refractive_index_at_long_wavelengths": 1.87, "electronic_permittivity": 3.49, "refractive_index_at_589_nm": 1.92, "refractive_index_at_589_nm_by_polarisation": {"across c": 1.96, "along c": 1.86}, "birefringence_at_long_wavelengths": 0.076, "birefringence_at_589_nm": 0.096, "abbe_number": 21, "onset_of_direct_absorption_at_1_per_μm_eV": 4.23, "onset_above_band_gap_eV": 0.52, "onset_of_direct_absorption_at_10_per_μm_eV": 4.4, "direct_absorption_at_589_nm_per_μm": 0, "efficiency_of_an_ideal_solar_cell_0.5_μm_thick_by_direct_absorption_percent": 0.0}, "ground_state": {"method": "r²SCAN", "program": "dft", "energy_above_hull_meV_per_atom": 0, "magnetic_order": "none"}, "notes_on_the_results": {"notes": ["Every transition is moved up by 0.74 eV, which makes the least direct gap 4.23 eV, as in HSE06. The band gap in HSE06 is 3.71 eV, and without phonons nothing is absorbed between the two.", "The transition across r²SCAN's least direct gap, at Γ, is allowed: its Kane energy 2|p|²/m is 3.30 eV, as a mean over polarisations (5.0 across c and 0.00 along c). That is summed over the 2 transitions within about 0.03 eV of the lowest.", "Some polarisation reaches 1 per μm at 4.23 eV, and at 4.45 eV all of them do, a spread of 0.22 eV. By axis, it is first reached at 4.23 eV across c and 4.45 eV along c.", "Up to 11 eV, the mean ε₂, smoothed by 0.1 eV, has 5 peaks, of which the lowest in energy and the most prominent are 3.9 at 4.6 eV, 2.9 at 5.2 eV, 2.5 at 6.1 eV and 4.3 at 8.0 eV.", "Spin–orbit coupling, which is left out, narrows the least direct gap by 0.07 eV, and may move the onsets by as much."]}, "run_times": {"this_property": ["HSE06 single point with band energies (12 atoms, 36 k-points, bands at 3 k-points): 23 s on 16 vCPUs (Intel Xeon).", "r²SCAN single point with independent-particle optics (12 atoms, 100 k-points, 108 bands, k·p interpolation between the k-points): 97 s on 4 vCPUs (Intel Xeon).", "r²SCAN single point with independent-particle optics (12 atoms, 100 k-points, 1 k-point for the optics, 27 empty bands): 32 s on 4 vCPUs (Intel Xeon).", "Together these used 15 vCPU-minutes."]}}